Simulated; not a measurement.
{"formula": "MnPt15Zn4", "space_group": "P4/mmm", "property": "magnetic ground state among collinear orders", "method": {"name": "r²SCAN", "program": "dft", "known_error": "On metals of V to Ni other than oxides and halides in our tests, it told rightly whether a magnet has a net moment or is an antiferromagnet in 82 of 96, made strong magnets' net moments 14% too large on average, and gave moments to 13 of 22 that have no magnetic order. Its competing phases and elements may have used any of our builds. Put on one zero, their energies agreed within 0.13 meV per atom in nine of ten, but about one magnetic run in fifty ended in another state."}, "notes": ["The moments are spins alone, and a site's is that within a sphere whose radius is about 0.4 of its atom's shortest bond.", "A label such as Pt1 counts that element's sites, in the structure's order.", "The values with spin–orbit coupling rest on a further run, with no atom moved and the spins started along c. All the others leave it out.", "The polarisation is averaged over about 0.1 eV.", "Moments that are too large can reverse the polarisation's sign, as they do in iron.", "In our tests r²SCAN made most magnetic metals' net moments too large, a few by over half. A weak moment can be several times too large, and even a large one may not be real."], "caution": "Some of these results are doubtful; see the notes after them.", "values": {"magnetic_order": "ferromagnetic", "kind_of_order_is_decided_in_this_method": false, "net_moment_μB_per_formula_unit": 4.16, "magnetisation_T": 0.16, "site_moments_μB": {"Mn": 4.02, "Pt1": 0.15, "Pt5": 0.08}, "spin_polarisation_at_fermi_level_percent": 3, "with_spin_orbit": {"sizes_of_spin_moments_μB": {"Mn": 4.01}, "net_spin_moment_μB_per_formula_unit": 4.2}, "without_it_on_the_same_k_points": {"sizes_of_spin_moments_μB": {"Mn": 4.02}, "net_spin_moment_μB_per_formula_unit": 4.25}, "list_of_orders": [{"order": "parallel spins", "energy_meV_per_magnetic_atom": 0}, {"order": "spins opposed in none of the Mn–Mn pairs at 3.89 Å and all at 19.53 Å", "energy_meV_per_magnetic_atom": 3.9}, {"order": "spins opposed in 1/4 of the Mn–Mn pairs at 3.89 Å and none at 19.53 Å", "energy_meV_per_magnetic_atom": 40}, {"order": "spins opposed in half of the Mn–Mn pairs at 3.89 Å and all at 19.53 Å", "energy_meV_per_magnetic_atom": 44}, {"order": "spins opposed in all of the Mn–Mn pairs at 3.89 Å and none at 19.53 Å", "energy_meV_per_magnetic_atom": 112}]}, "structure": {"cell": {"a": 3.9, "c": 19.466}, "sites": [["Mn", "1a", 0, 0, 0], ["Pt", "1c", 0.5, 0.5, 0], ["Pt", "2e", 0, 0.5, 0.5], ["Pt", "2h", 0.5, 0.5, 0.2001], ["Pt", "2h", 0.5, 0.5, 0.4], ["Pt", "4i", 0, 0.5, 0.1003], ["Pt", "4i", 0, 0.5, 0.3002], ["Zn", "2g", 0, 0, 0.2011], ["Zn", "2g", 0, 0, 0.4002]], "relaxed_in": "r²SCAN", "starting_structure": "a calculated one from the Alexandria database"}, "ground_state": {"method": "r²SCAN", "program": "dft", "energy_above_hull_meV_per_atom": 0}, "notes_on_the_results": {"notes": ["By their coarse meshes of k-points, the list's energies can be several meV off.", "The magnetic order is undecided, since the lowest states are too close to rank with confidence. One of them has opposed spins and no net moment, and the values are for another.", "This is the lowest state found from seven collinear starts. The list's distances and energies, per Mn, are from rougher runs with fewer k-points, on the structure relaxed from parallel spins. With the two compared states relaxed and with the full k-points, the best other state lies 0.6 meV per Mn higher. The list leaves out further states, from +60 up."]}}